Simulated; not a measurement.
{"formula": "MgCdIn4S8", "space_group": "R3m", "property": "relaxed structure and formation energy", "method": {"name": "r²SCAN", "program": "dft", "known_error": "On compounds other than oxides and halides in our tests, it missed measured formation enthalpies by 0.06 eV per atom and volumes by 1.6% on average. Its competing phases and elements may have used any of our builds. Put on one zero, their energies agreed within 0.13 meV per atom in nine of ten, but about one magnetic run in fifty ended in another state."}, "notes": ["A learned potential took the relaxation's first steps, and DFT finished it. No distortion of lower symmetry was looked for, except any that an order of spins or orbitals brings, so the crystal may be unstable against one.", "The hull is built from a list of measured and predicted phases of these elements, in the same method. Most of those were relaxed by a learned potential and then loosely by DFT, which in a few left the potential's cell as it was.", "A label such as In1 counts that element's sites, in the structure's order.", "Our list of phases has no other structure of this formula, so none was compared.", "The gap in r²SCAN is typically 20 to 30% too narrow, by our tests."], "values": {"formation_energy_eV_per_atom": -0.92, "energy_above_hull_meV_per_atom": 10, "cohesive_energy_eV_per_atom": 3.49, "band_gap_eV": 1.25, "gap_is_direct": false, "least_direct_gap_eV": 1.31, "density_g_per_cm3": 4.44, "volume_Å3_per_atom": 22.77, "magnetic_order": "none", "dimensions_of_bonding": 3, "is_polar": true, "nearest_neighbours_Å": {"Cd–S": 2.5, "In–S": 2.5, "Mg–S": 2.56}, "neighbours": {"Mg": "6 S (3 at 2.56 and 3 at 2.63 Å) [MgS₆ octahedron, angles 85 to 94°]", "Cd": "4 S (3 at 2.50 and 1 at 2.57 Å) [CdS₄ tetrahedron, angles 106 to 113°]", "In1": "4 S (3 at 2.50 and 1 at 2.54 Å) [InS₄ tetrahedron]", "In2": "6 S at 2.58 to 2.68 Å [InS₆ octahedron, angles 84 to 95°]", "S1": "1 Cd at 2.57 Å and 3 In at 2.61 Å", "S2": "4 In (1 at 2.54 and 3 at 2.68 Å)", "S3": "1 Cd at 2.50 Å, 1 Mg at 2.56 Å and 2 In at 2.58 Å", "S4": "3 In (1 at 2.50 and 2 at 2.66 Å) and 1 Mg at 2.63 Å"}, "shortest_distances_of_other_pairs_Å": {"Mg–In": 3.73, "In–In": 3.74}, "lowest_mixture_of_other_formulas": [{"formula": "CdIn2S4", "space_group": "Fd-3m", "share_of_atoms": 0.5, "formation_energy_eV_per_atom": -0.814, "structure_is_from": "the Materials Project"}, {"formula": "MgIn2S4", "space_group": "Fd-3m", "share_of_atoms": 0.5, "formation_energy_eV_per_atom": -1.046, "structure_is_from": "the Materials Project"}], "energy_above_that_mixture_meV_per_atom": 10}, "structure": {"cell": {"a": 7.692, "c": 18.664}, "sites": [["Mg", "3a", 0, 0, 0], ["Cd", "3a", 0, 0, 0.3787], ["In", "3a", 0, 0, 0.6176], ["In", "9b", 0.1711, 0.8289, 0.8295], ["S", "3a", 0, 0, 0.2412], ["S", "3a", 0, 0, 0.7536], ["S", "9b", 0.1528, 0.8472, 0.0829], ["S", "9b", 0.1797, 0.8203, 0.5783]], "relaxed_in": "r²SCAN", "before_relaxation": {"source": "a calculated one from the Alexandria database", "space_group": "R3m", "cell": {"a": 7.753, "c": 18.824}, "sites": [["Mg", "3a", 0, 0, 0], ["Cd", "3a", 0, 0, 0.3785], ["In", "3a", 0, 0, 0.6173], ["In", "9b", 0.1711, 0.8289, 0.8293], ["S", "3a", 0, 0, 0.2408], ["S", "3a", 0, 0, 0.7538], ["S", "9b", 0.1524, 0.8476, 0.0825], ["S", "9b", 0.1803, 0.8197, 0.5784]]}}, "notes_on_the_results": {"notes": ["Through its 6 S, Mg shares edges with 6 In, and corners with 3 Cd and 3 In. Through its 4 S, Cd shares corners with 3 Mg and 9 In. Through its 4 S, In1 shares corners with 3 Mg and 9 In (In–S–In 120 to 122°). Through its 6 S, In2 shares edges with 2 Mg and 4 In, and corners with 3 Cd and 3 In (In–S–In 120 to 122°).", "The formation energy is relative to hcp Mg, hcp Cd, tetragonal In and orthorhombic S₈.", "No moments survive from a start with parallel spins.", "The band gap is indirect, from a point near k = (0.23, 0, 1.13) to Γ. The least direct gap lies at Γ. Here k is in the reciprocal axes of the conventional cell."]}, "run_times": {"relaxation_and_ground_state": ["The learned potential PET-MAD, first guess at the structure, which DFT may not use (14 atoms): 13 s on 4 vCPUs (AMD EPYC).", "r²SCAN single point, 2 runs (14 atoms): 10 s (3×3×3 k-mesh, spin-polarised) and 29 s (5×5×5 k-mesh) on 4 vCPUs (Intel Xeon).", "r²SCAN relaxation (14 atoms, 3×3×3 k-mesh, 5 steps): 17 s on 4 vCPUs (Intel Xeon).", "r²SCAN single point with band energies, 3 runs (14 atoms, 3×3×3 k-mesh): from 16 s (bands at 22 k-points) to 23 s (bands at 19 k-points) on 4 vCPUs (Intel Xeon), summing to 58 s.", "Together these used 8.5 vCPU-minutes."]}}